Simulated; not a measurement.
{"material": "amorphous SiO₂/largely crystalline HfO₂ with an oxide layer of 75% Nd and 25% Sr", "family": "dipole layers between amorphous silica and largely crystalline hafnia", "design": {"dopant": "Nd", "codopant": "Sr", "share": 25}, "added_cations_1e14_per_cm2": {"Nd": 5.44, "Sr": 1.81}, "method": "Learned potentials made this structure. NEP89 quenched the two films, and PET-MAD relaxed them, and then, with every mass set to 25 u, melted the middle of the stack at 5000 K, held it at 3200 K for 4.5 ps, cooled it to 1400 K in 9 ps and then to 100 K, and relaxed it. r²SCAN in our DFT code at 500 eV (PAW, Γ point, dipole correction) then relaxed it for up to 12 steps, towards 0.12 eV/Å. Atoms tagged 0 stayed where the potentials put them, and those tagged 2 moved as one body. The undoped stacks' and crystalline oxides' values were calculated beforehand in our DFT code, with the same PAW files. A threshold shift is the vacuum step of a blank, which is the same stack with a layer of HfO₂, less this stack's. The learned potential is poor for open 4f shells, so it melted La in place of Nd, and only the DFT relaxation tells the two apart. There Nd is trivalent, with its 4f electrons held in the core, so their levels are left out of the gap.", "check_against_measurements": "This method missed its check: for six elements, differences between mean shifts were 0.32 V off, where 0.25 was allowed and predicting no change gives 0.44. That supports a large change's direction, and not its size. The other quantities are unchecked. No measured shift was compared for Nd. Measured with Sr alone, in other stacks: the most negative of five caps of unknown dose (Kirsch et al., Applied Physics Letters, 2008), whose shifts were 0.25 to 0.6 V in size (Sivasubramani et al., VLSI Symposium 2007).", "limits": "There is no silicon channel, gate metal or fixed charge, and the layer was put at the interface by hand. The potentials have no explicit long-range electrostatics. PET-MAD's energies favour large dipoles more than r²SCAN's do, so it probably exaggerates differences between layers. The slab's free faces can set its gap. The melt's height is fixed by an assumed volume for each oxide, which the added thickness mostly repeats.", "note": "This is one small glass. Its step scatters from glass to glass by 0.6 to 1.2 V, depending on the layer, so only the mean of many is a prediction. A state's shares are as our DFT code divides it among the atoms, and another division would give other shares.", "caution": "Some of these results are doubtful; see the notes after them.", "zero_of_the_shifts": "The blank only adds HfO₂ to HfO₂, which should shift nothing, yet its vacuum step lies 0.26 ± 0.05 V from that of the stack with no layer, for an unknown cause. So the zero of these shifts is unsure by about that much, and those from the blank were mostly more negative than the measured ones.", "threshold_shift_of_all_cells_V": {"mean": -0.916, "standard_error": 0.079, "cells": 127, "mean_from_the_stack_with_no_layer": -0.652}, "r2SCAN": {"vacuum_step_hafnia_less_silica_eV": -0.757, "slab_gap_eV": 4.276, "highest_filled_state_shares": {"Si": 0.0, "O": 0.95, "Hf": 0.05, "Sr": 0.0, "Nd": 0.0}, "lowest_empty_state_shares": {"Si": 0.06, "O": 0.58, "Hf": 0.04, "Sr": 0.04, "Nd": 0.29}, "threshold_shift_V": -1.027, "largest_force_left_eV_per_angstrom": 0.069, "dopants": {"Nd": {"effective_coordination_number": 4.86, "oxygen_bond_angstrom": 2.367, "share_of_its_oxygens_on_Si": 0.42, "share_of_its_oxygens_on_Hf": 0.54}, "Sr": {"effective_coordination_number": 6.4, "oxygen_bond_angstrom": 2.566, "share_of_its_oxygens_on_Si": 0.5, "share_of_its_oxygens_on_Hf": 0.5}}, "Si_O_Si_bridges": 42, "oxygens_on_one_Si": 12, "O_O_bonds": 0}, "structure_from_the_learned_potentials": {"cell_angstrom": [10.5, 10.5, 29.0], "elements": "Si Si Si O O Si O Si O O O O O Si O Si O Si O O O Si O O Si O O O O O Si Si Si O Si Si O Si O O O O Si O Si O O O O O Si Si O O O Si Si O O O Si O O Si O O O O O O O O O O Hf O Hf Hf Hf O O Hf O O O O O O Hf Hf O Hf Hf O O Hf Hf O O Hf Hf Hf O O O Hf O Hf O Hf Hf O O O O O Hf O O Hf O O O O O O O O O O Hf O O O O O Hf O O Hf O O O Hf O O O Sr O O Nd O O Sr Nd O O Nd Nd O Nd O Nd", "tags": "0111111110000101010111011111001000110011111001111100000000010000100101112111222211211221122121221212212121112212111211221111212112112221212222211111111111111111111", "positions_angstrom": [[6.223, 4.49, 6.47], [5.462, 4.396, 9.31], [9.342, 2.064, 10.717], [3.547, 7.696, 12.983], [8.016, 0.796, 14.189], [0.288, 7.86, 12.74], [1.165, 4.835, 9.117], [7.307, 9.84, 14.6], [0.534, 7.719, 11.125], [4.187, 0.811, 5.82], [7.568, 8.087, 5.921], [6.368, 3.982, 7.998], [7.666, 4.291, 5.722], [3.967, 8.585, 11.735], [9.73, 7.758, 7.403], [7.448, 2.002, 13.249], [4.166, 2.169, 8.014], [7.626, 7.624, 12.493], [9.373, 4.705, 7.657], [8.482, 2.364, 12.075], [5.996, 1.589, 12.614], [5.524, 0.511, 11.507], [4.89, 8.663, 6.275], [3.116, 10.232, 15.062], [8.168, 4.135, 15.213], [6.148, 5.784, 9.906], [4.991, 7.938, 10.675], [0.175, 1.29, 11.152], [3.679, 10.112, 8.113], [10.27, 10.38, 7.13], [7.475, 0.143, 9.259], [9.988, 9.17, 8.144], [6.169, 7.696, 6.73], [6.127, 0.39, 8.295], [6.318, 7.37, 9.893], [2.583, 5.326, 9.73], [9.416, 6.224, 5.373], [9.2, 7.764, 5.868], [9.721, 3.52, 10.083], [1.029, 6.829, 13.775], [4.567, 9.991, 12.333], [0.884, 9.28, 13.29], [1.632, 8.207, 10.002], [8.571, 9.499, 8.821], [10.389, 3.931, 8.669], [6.773, 10.352, 10.723], [8.392, 1.44, 9.548], [5.5, 3.497, 10.617], [2.491, 6.958, 9.495], [6.708, 6.412, 12.946], [9.216, 4.729, 6.026], [3.746, 9.859, 6.493], [6.428, 7.874, 8.354], [5.076, 3.48, 5.865], [2.205, 9.547, 5.953], [0.645, 10.102, 5.797], [0.906, 2.618, 6.128], [0.977, 9.071, 8.764], [0.717, 1.18, 5.325], [3.914, 4.845, 8.907], [3.995, 2.358, 6.394], [5.842, 6.102, 6.432], [2.51, 2.918, 6.002], [4.596, 0.791, 8.776], [4.441, 0.986, 10.368], [0.59, 2.769, 7.747], [10.373, 3.712, 5.451], [2.662, 9.156, 10.874], [10.183, 8.895, 5.102], [7.578, 5.551, 15.639], [7.579, 7.757, 10.85], [2.724, 4.944, 11.298], [9.769, 4.534, 22.076], [5.897, 10.136, 15.3], [8.458, 4.257, 18.435], [2.707, 6.144, 18.247], [1.02, 0.399, 22.369], [6.268, 8.307, 23.466], [2.764, 3.061, 23.468], [6.268, 9.781, 22.077], [4.508, 0.621, 20.194], [9.518, 1.445, 19.679], [6.268, 1.809, 21.883], [0.924, 0.575, 20.101], [4.613, 5.729, 20.213], [4.516, 1.764, 23.841], [1.018, 1.769, 23.841], [4.197, 4.51, 14.457], [6.143, 9.927, 19.903], [9.768, 3.063, 23.468], [2.77, 9.784, 22.083], [9.962, 6.924, 19.715], [6.265, 3.059, 23.468], [0.995, 5.68, 20.25], [1.018, 7.017, 23.842], [9.771, 8.312, 23.47], [4.448, 9.836, 16.668], [2.769, 1.811, 21.883], [2.911, 9.31, 18.385], [4.518, 0.397, 22.368], [4.516, 5.646, 22.362], [7.902, 8.999, 17.643], [6.271, 7.057, 21.879], [1.04, 8.248, 19.68], [8.014, 1.764, 23.839], [0.788, 9.417, 17.943], [8.329, 3.261, 16.612], [2.719, 1.028, 19.13], [8.019, 7.014, 23.835], [1.018, 5.65, 22.366], [6.367, 6.751, 19.58], [1.014, 4.211, 23.895], [7.859, 2.791, 19.526], [3.942, 7.904, 16.006], [9.638, 8.023, 17.971], [4.517, 4.205, 23.889], [1.508, 4.508, 18.48], [1.426, 0.819, 17.457], [9.774, 1.813, 21.885], [2.769, 8.31, 23.468], [6.567, 5.026, 18.415], [4.899, 8.276, 19.8], [10.08, 5.532, 18.123], [7.908, 0.375, 20.324], [8.017, 4.207, 23.891], [8.216, 5.791, 20.158], [9.771, 9.784, 22.081], [7.624, 8.413, 19.702], [4.044, 1.13, 17.492], [6.267, 4.531, 22.076], [2.981, 7.462, 19.675], [10.3, 3.012, 18.628], [4.52, 7.012, 23.835], [2.767, 7.061, 21.881], [9.779, 7.063, 21.882], [9.422, 0.135, 18.053], [8.017, 5.646, 22.364], [6.245, 10.177, 17.952], [2.765, 4.533, 22.08], [8.018, 0.396, 22.368], [4.52, 9.454, 23.893], [8.017, 9.456, 23.894], [1.02, 9.459, 23.898], [2.473, 8.367, 14.753], [2.717, 3.03, 19.212], [7.155, 9.02, 13.207], [9.675, 4.22, 14.647], [0.942, 4.447, 12.99], [4.605, 3.869, 17.235], [9.209, 7.504, 12.96], [5.2, 3.377, 19.378], [1.508, 2.256, 14.057], [6.551, 7.481, 17.596], [9.801, 6.773, 15.739], [5.279, 5.831, 16.285], [8.288, 9.051, 15.632], [1.07, 8.494, 16.199], [3.471, 2.681, 15.719], [4.977, 4.994, 12.393], [7.174, 3.317, 14.16], [1.877, 0.709, 12.532], [1.553, 3.801, 16.603], [0.005, 2.148, 16.162]]}, "structure_after_r2SCAN": {"cell_angstrom": [10.5, 10.5, 29.0], "elements": "Si Si Si O O Si O Si O O O O O Si O Si O Si O O O Si O O Si O O O O O Si Si Si O Si Si O Si O O O O Si O Si O O O O O Si Si O O O Si Si O O O Si O O Si O O O O O O O O O O Hf O Hf Hf Hf O O Hf O O O O O O Hf Hf O Hf Hf O O Hf Hf O O Hf Hf Hf O O O Hf O Hf O Hf Hf O O O O O Hf O O Hf O O O O O O O O O O Hf O O O O O Hf O O Hf O O O Hf O O O Sr O O Nd O O Sr Nd O O Nd Nd O Nd O Nd", "tags": "0111111110000101010111011111001000110011111001111100000000010000100101112111222211211221122121221212212121112212111211221111212112112221212222211111111111111111111", "positions_angstrom": [[6.223, 4.49, 6.47], [5.396, 4.349, 9.256], [9.319, 2.016, 10.594], [3.541, 7.543, 12.858], [7.992, 0.786, 14.094], [0.243, 7.76, 12.598], [1.158, 4.83, 9.116], [7.31, 9.79, 14.398], [0.507, 7.596, 10.995], [4.187, 0.811, 5.82], [7.568, 8.087, 5.921], [6.368, 3.982, 7.998], [7.666, 4.291, 5.722], [3.957, 8.503, 11.672], [9.73, 7.758, 7.403], [7.401, 1.945, 13.105], [4.166, 2.169, 8.014], [7.6, 7.56, 12.398], [9.373, 4.705, 7.657], [8.434, 2.229, 11.932], [5.927, 1.511, 12.568], [5.488, 0.415, 11.474], [4.89, 8.663, 6.275], [3.128, 10.105, 14.892], [8.176, 4.054, 14.942], [6.026, 5.742, 9.897], [4.992, 7.963, 10.581], [0.121, 1.162, 10.942], [3.679, 10.112, 8.113], [10.27, 10.38, 7.13], [7.466, 0.136, 9.231], [9.988, 9.17, 8.144], [6.169, 7.696, 6.73], [6.127, 0.39, 8.295], [6.293, 7.315, 9.856], [2.598, 5.317, 9.661], [9.416, 6.224, 5.373], [9.2, 7.764, 5.868], [9.703, 3.494, 10.048], [1.016, 6.779, 13.648], [4.536, 9.898, 12.298], [0.824, 9.198, 13.105], [1.631, 8.142, 9.936], [8.571, 9.499, 8.821], [10.389, 3.931, 8.669], [6.768, 10.33, 10.685], [8.349, 1.464, 9.413], [5.436, 3.416, 10.535], [2.52, 6.94, 9.375], [6.611, 6.423, 12.9], [9.216, 4.729, 6.026], [3.746, 9.859, 6.493], [6.428, 7.874, 8.354], [5.076, 3.48, 5.865], [2.205, 9.547, 5.953], [0.645, 10.102, 5.797], [0.906, 2.618, 6.128], [0.977, 9.071, 8.764], [0.717, 1.18, 5.325], [3.876, 4.789, 8.781], [3.995, 2.358, 6.394], [5.842, 6.102, 6.432], [2.51, 2.918, 6.002], [4.596, 0.791, 8.776], [4.392, 0.924, 10.363], [0.59, 2.769, 7.747], [10.373, 3.712, 5.451], [2.637, 9.082, 10.838], [10.183, 8.895, 5.102], [7.564, 5.434, 15.451], [7.592, 7.636, 10.761], [2.836, 4.975, 11.221], [9.672, 4.314, 21.701], [5.883, 9.992, 15.079], [8.373, 4.12, 18.072], [2.601, 6.006, 17.893], [0.923, 0.179, 21.994], [6.172, 8.088, 23.091], [2.668, 2.841, 23.093], [6.172, 9.562, 21.702], [4.429, 0.434, 19.858], [9.4, 1.317, 19.317], [6.171, 1.589, 21.508], [0.812, 0.372, 19.709], [4.538, 5.5, 19.836], [4.42, 1.545, 23.466], [0.921, 1.55, 23.466], [3.944, 4.315, 14.145], [6.055, 9.748, 19.578], [9.671, 2.843, 23.094], [2.673, 9.564, 21.708], [9.877, 6.752, 19.363], [6.168, 2.84, 23.093], [0.891, 5.472, 19.885], [0.922, 6.798, 23.467], [9.674, 8.092, 23.095], [4.437, 9.665, 16.451], [2.672, 1.592, 21.508], [2.82, 9.202, 18.125], [4.421, 0.178, 21.993], [4.419, 5.426, 21.987], [7.837, 8.877, 17.341], [6.174, 6.838, 21.504], [0.958, 8.067, 19.378], [7.917, 1.545, 23.464], [0.706, 9.342, 17.703], [8.283, 3.081, 16.276], [2.651, 0.898, 18.84], [7.922, 6.795, 23.46], [0.921, 5.431, 21.99], [6.27, 6.578, 19.211], [0.917, 3.992, 23.52], [7.752, 2.644, 19.152], [3.91, 7.728, 15.798], [9.565, 7.927, 17.698], [4.42, 3.986, 23.514], [1.43, 4.351, 18.124], [1.402, 0.733, 17.13], [9.677, 1.594, 21.51], [2.672, 8.09, 23.093], [6.478, 4.889, 18.015], [4.808, 8.094, 19.422], [9.995, 5.402, 17.744], [7.844, 0.18, 19.949], [7.92, 3.987, 23.516], [8.126, 5.599, 19.778], [9.674, 9.564, 21.706], [7.529, 8.224, 19.375], [4.041, 0.996, 17.256], [6.17, 4.312, 21.701], [2.878, 7.303, 19.326], [10.222, 2.89, 18.282], [4.423, 6.793, 23.46], [2.67, 6.841, 21.506], [9.682, 6.844, 21.507], [9.35, 0.055, 17.666], [7.92, 5.426, 21.989], [6.221, 10.078, 17.664], [2.668, 4.314, 21.705], [7.921, 0.176, 21.993], [4.424, 9.235, 23.518], [7.92, 9.236, 23.519], [0.924, 9.24, 23.523], [2.44, 8.263, 14.589], [2.667, 2.906, 18.864], [7.19, 9.03, 12.978], [9.683, 4.122, 14.393], [1.45, 4.41, 13.302], [4.515, 3.756, 16.876], [9.176, 7.397, 12.865], [5.119, 3.246, 18.957], [1.477, 2.001, 13.936], [6.447, 7.373, 17.239], [9.739, 6.693, 15.487], [5.242, 5.675, 15.97], [8.306, 8.952, 15.364], [1.02, 8.399, 15.986], [3.353, 2.414, 15.518], [5.013, 4.895, 12.262], [7.114, 3.335, 13.888], [1.771, 0.569, 12.287], [1.496, 3.67, 16.23], [-0.081, 2.005, 15.874]]}, "notes_on_the_results": {"known_limit": "Where our DFT code holds a lanthanide's 4f shell in the core, it uses pslibrary's PAW files with an added f projector. That projector was set by agreement with VASP, so a repeat in VASP isn't wholly independent. "}, "run_times": ["melt and quench of 2 cells with the learned potential PET-MAD, 64 runs (163 atoms): 2,033 to 6,012 s each on 4 vCPUs (AMD EPYC, Intel Xeon).", "r²SCAN relaxation in our DFT code, 127 runs (163 atoms): 137 to 803 s each on 16 vCPUs (AMD EPYC, Intel Xeon).", "HSE06 single point in our DFT code, 4 runs (163 atoms): 498 to 912 s each on 16 vCPUs (AMD EPYC, Intel Xeon)."]}